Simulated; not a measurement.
{"material": "amorphous Hf₇₇Zr₁₃Lu₅Si₅ oxide", "family": "amorphous high-κ oxides", "design": {"base": "Hf", "second": "Zr", "second_percent": 13, "third": "Lu", "third_percent": 5, "fourth": "Si", "fourth_percent": 5, "nitrogen": 0}, "nominal_atomic_percent": {"Hf": 25.88, "Lu": 1.68, "O": 66.39, "Si": 1.68, "Zr": 4.37}, "method": "One cell of this glass, which learned potentials quenched from the melt and DFT then relaxed. One cell's values scatter about the glass's. Springs kept the hot anions from pairing. So fast a quench leaves more disorder than a real glass has, and the composition may really crystallise or unmix. VASP then calculated the cells in r²SCAN+rVV10 at one k-point, without spin. A cell counts as relaxed if no force is over 0.15 eV/Å. A learned potential proposes how the ions follow a strain or a field, and directions in which it slides are pinned. That can leave one cell's modulus a fifth too high. The moduli are Voigt's averages, an upper bound. Neighbours are counted within 1.32 times the cation's usual distance to its three nearest anions, and their means are over the cations. The mean bond length averages each kind of bond's median. The formation energy is from the elements' crystals and molecules, whose runs had their own cutoff and k-meshes, with no correction. The electrons' responses are plain r²SCAN's. The spectrum is of independent electrons on a finer mesh, with the empty bands raised by HSE06's shift. Tauc's line is fitted where α is 30,000 to 200,000 per cm, and no gap is given where it ends well below the cells' lowest transitions. The index is at 633 nm, from ε∞ in a finite field, with that spectrum's dispersion.", "check_against_measurements": {"summary": "Against measurements on dense films and bulk glasses of oxides and oxynitrides, this method's mean error, and its root-mean-square error in a change, were: density 1% low and 5% (45 cases); Young's modulus 18% low and 21% (29 cases); index 1% high and 3% (34 cases); dielectric constant κ 3% low and 37% (76 cases); Tauc gap 13% low and 23% (31 cases, and 1 with no value). Over amorphous materials of all sorts, they were 1% high and 2% for 50 bond lengths, and 1% high and 13% for 53 coordination numbers. No formation energy or thermal conductivity was compared.", "properties": {"density": {"bar": "met", "least_change_taken_as_resolved": "12%"}, "Young's modulus": {"bar": "missed, with an error in a change of 21% (23% among films), against a bar of 11% and 64% for predicting no change", "least_change_taken_as_resolved": "26%"}, "refractive index": {"bar": "missed, with an error in a change of 4.1% among films, against a bar of 3.5% and 19% for predicting no change", "least_change_taken_as_resolved": "7%"}, "dielectric constant κ": {"bar": "missed, with an error in a change of 37% (45% among films), against a bar of 15% and 90% for predicting no change", "least_change_taken_as_resolved": "57%"}, "Tauc gap": {"bar": "missed, with an error in a change of 23%, against a bar of 9% and 39% for predicting no change", "least_change_taken_as_resolved": "26%"}, "mean bond length": {"bar": "missed, with an error in a change of 2.7% among films, against a bar of 2% and 22% for predicting no change", "least_change_taken_as_resolved": "4%"}, "mean coordination number": {"bar": "missed, with an error in a change of 13% (15% among films), against a bar of 10% and 69% for predicting no change", "least_change_taken_as_resolved": "17%"}}}, "atoms_in_the_cell": {"Hf": 26, "O": 66, "Si": 2, "Zr": 5}, "density_g_per_cm3": 8.412, "youngs_modulus_gpa": 143.171, "mean_coordination": 6.212, "mean_bond_length_angstrom": 2.091, "formation_energy_ev_per_atom": -3.669, "static_dielectric_constant": 18.338, "refractive_index": 2.073, "tauc_gap_ev": 5.466, "bulk_modulus_gpa": 141.818, "shear_modulus_gpa": 53.753, "electronic_dielectric_constant": 4.175, "hse06_gap_between_levels_at_gamma_ev": 5.467, "failures": [], "structure_from_the_learned_potential": {"cubic_cell_side_angstrom": 10.725, "positions_angstrom": {"Hf": [[7.767, 9.357, 5.422], [10.149, 4.007, 6.947], [8.412, 9.457, 8.861], [2.11, 2.671, 8.495], [5.491, 7.656, 10.503], [7.733, 5.82, 8.991], [10.025, 2.493, 3.167], [4.8, 4.251, 7.32], [7.195, 1.024, 3.295], [5.157, 4.069, 3.885], [5.476, 8.552, 2.995], [7.394, 6.071, 5.309], [2.681, 5.904, 1.634], [4.959, 1.432, 5.686], [7.455, 5.577, 1.748], [0.862, 0.357, 10.23], [2.357, 0.358, 3.221], [2.496, 8.007, 4.224], [3.166, 2.818, 1.203], [10.501, 5.932, 4.316], [10.125, 9.91, 2.745], [2.468, 5.911, 9.108], [2.033, 2.918, 4.956], [10.634, 7.824, 6.888], [10.096, 7.532, 10.649], [5.056, 7.444, 6.833]], "O": [[6.451, 5.534, 3.584], [6.395, 7.276, 1.714], [0.966, 6.404, 0.014], [3.343, 4.314, 4.727], [4.313, 10.568, 7.207], [3.828, 9.605, 3.677], [1.08, 9.561, 6.471], [1.32, 6.291, 3.037], [3.371, 8.246, 6.042], [7.416, 8.078, 9.926], [1.985, 2.5, 2.875], [8.857, 7.515, 5.482], [0.198, 3.926, 4.536], [9.256, 1.994, 7.015], [0.118, 5.798, 6.463], [6.563, 1.056, 1.398], [6.569, 3.726, 1.885], [1.844, 4.21, 0.583], [3.819, 7.109, 2.944], [8.562, 4.662, 5.927], [0.953, 2.62, 6.697], [6.156, 8.033, 5.02], [3.503, 4.067, 9.041], [6.99, 6.772, 7.393], [9.143, 4.227, 8.724], [5.405, 5.648, 5.836], [3.615, 6.597, 10.687], [1.013, 4.462, 8.62], [7.61, 2.907, 10.429], [9.438, 10.222, 4.675], [0.683, 7.592, 5.019], [5.341, 2.025, 3.668], [10.277, 9.5, 9.891], [6.604, 0.342, 5.227], [6.781, 9.516, 7.372], [0.842, 0.258, 1.524], [8.858, 5.919, 3.22], [6.364, 5.778, 10.441], [8.296, 2.558, 3.983], [3.639, 0.859, 1.817], [3.06, 1.14, 4.947], [1.381, 0.561, 8.14], [9.467, 7.277, 8.621], [4.855, 9.166, 1.055], [3.975, 4.431, 2.11], [5.763, 10.471, 9.557], [2.645, 9.878, 9.917], [7.231, 9.622, 3.279], [6.566, 4.18, 8.235], [8.29, 0.604, 9.199], [9.129, 0.846, 2.308], [0.198, 2.27, 9.863], [4.593, 8.208, 8.672], [0.521, 1.202, 4.432], [3.516, 2.622, 6.952], [6.139, 1.46, 7.618], [8.983, 5.796, 0.166], [3.757, 6.019, 7.57], [2.645, 1.636, 10.243], [5.709, 3.258, 5.739], [9.71, 8.341, 1.673], [9.344, 9.612, 7.062], [1.292, 9.377, 3.362], [4.938, 2.422, 0.138], [9.97, 3.682, 1.612], [1.569, 7.634, 8.216]], "Si": [[5.751, 10.64, 7.975], [6.452, 2.54, 0.748]], "Zr": [[2.603, 9.417, 7.83], [10.633, 0.549, 6.324], [7.815, 2.401, 8.486], [4.261, 0.149, 0.071], [10.55, 4.17, 10.551]]}}, "structure_relaxed_by_dft": {"cubic_cell_side_angstrom": 10.702, "positions_angstrom": {"Hf": [[7.751, 9.327, 5.412], [10.144, 3.999, 6.918], [8.391, 9.425, 8.843], [2.112, 2.651, 8.477], [5.466, 7.635, 10.49], [7.716, 5.825, 8.964], [10.001, 2.493, 3.174], [4.794, 4.232, 7.303], [7.175, 1.028, 3.293], [5.141, 4.067, 3.882], [5.46, 8.528, 2.986], [7.376, 6.061, 5.271], [2.66, 5.9, 1.638], [4.939, 1.422, 5.668], [7.428, 5.559, 1.728], [0.866, 0.341, 10.212], [2.338, 0.355, 3.208], [2.478, 7.989, 4.207], [3.144, 2.825, 1.195], [10.452, 5.94, 4.328], [10.086, 9.889, 2.739], [2.47, 5.883, 9.106], [2.022, 2.917, 4.939], [10.626, 7.815, 6.882], [10.088, 7.511, 10.631], [5.043, 7.422, 6.809]], "O": [[6.411, 5.545, 3.546], [6.393, 7.278, 1.698], [1.019, 6.448, 0.045], [3.33, 4.315, 4.734], [4.311, 10.532, 7.175], [3.809, 9.585, 3.668], [1.09, 9.541, 6.465], [1.305, 6.269, 3.047], [3.358, 8.21, 6.02], [7.39, 8.021, 9.873], [1.954, 2.513, 2.864], [8.854, 7.492, 5.451], [0.18, 3.921, 4.554], [9.238, 1.995, 6.99], [0.122, 5.799, 6.459], [6.529, 1.034, 1.386], [6.557, 3.697, 1.897], [1.829, 4.217, 0.555], [3.809, 7.097, 2.926], [8.56, 4.668, 5.899], [0.961, 2.603, 6.684], [6.146, 8.008, 5.003], [3.501, 4.049, 9.028], [6.98, 6.759, 7.352], [9.122, 4.228, 8.688], [5.388, 5.626, 5.807], [3.635, 6.572, 10.673], [1.011, 4.453, 8.598], [7.62, 2.901, 10.415], [9.416, 10.216, 4.669], [0.682, 7.588, 5.015], [5.314, 2.016, 3.659], [10.253, 9.477, 9.872], [6.594, 0.339, 5.216], [6.771, 9.48, 7.347], [0.826, 0.265, 1.53], [8.817, 5.91, 3.214], [6.348, 5.75, 10.428], [8.265, 2.563, 3.986], [3.624, 0.879, 1.819], [3.043, 1.144, 4.928], [1.384, 0.555, 8.134], [9.454, 7.269, 8.603], [4.846, 9.155, 1.062], [3.954, 4.42, 2.116], [5.77, 10.42, 9.537], [2.643, 9.86, 9.919], [7.225, 9.6, 3.276], [6.555, 4.178, 8.219], [8.273, 0.602, 9.166], [9.098, 0.858, 2.304], [0.193, 2.252, 9.837], [4.566, 8.204, 8.642], [0.519, 1.202, 4.411], [3.519, 2.598, 6.942], [6.125, 1.454, 7.601], [8.971, 5.786, 0.154], [3.768, 6.001, 7.575], [2.641, 1.635, 10.221], [5.703, 3.246, 5.723], [9.686, 8.314, 1.672], [9.326, 9.586, 7.048], [1.269, 9.354, 3.354], [4.93, 2.417, 0.129], [9.948, 3.68, 1.615], [1.572, 7.606, 8.208]], "Si": [[5.744, 10.605, 7.955], [6.445, 2.529, 0.743]], "Zr": [[2.62, 9.383, 7.838], [10.612, 0.537, 6.311], [7.801, 2.401, 8.456], [4.285, 0.175, 0.091], [10.5, 4.135, 10.514]]}}, "run_times": ["melt and quench on the learned potential PET-MAD-S 1.6 (with VASP's single points, to correct its pressure), 6 runs (98 to 101 atoms): 10,588 to 11,398 s each on 4 vCPUs (AMD EPYC).", "r²SCAN+rVV10 relaxation in VASP, 6 runs (98 to 101 atoms): 352 to 1,057 s each on 16 vCPUs (AMD EPYC, Intel Xeon).", "r²SCAN response to a field in VASP, 4 runs (99 to 101 atoms): 852 to 2,803 s each on 16 vCPUs (AMD EPYC, Intel Xeon).", "r²SCAN+rVV10 force constants in VASP, 4 runs (99 to 101 atoms): 622 to 1,097 s each on 16 vCPUs (AMD EPYC, Intel Xeon).", "r²SCAN+rVV10 elastic constants in VASP, 6 runs (98 to 101 atoms): 890 to 2,225 s each on 16 vCPUs (AMD EPYC, Intel Xeon).", "HSE06 levels in VASP, 4 runs (99 to 101 atoms): 296 to 463 s each on 16 vCPUs (AMD EPYC).", "r²SCAN optical spectrum in VASP, 4 runs (99 to 101 atoms): 591 to 1,159 s each on 16 vCPUs (AMD EPYC)."]}